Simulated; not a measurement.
{"formula": "Ce3As2N2", "space_group": "C2/m", "property": "Bader charges", "method": {"name": "r²SCAN, with Bader's analysis of the density", "program": "our DFT code", "known_error": "In our tests on over 100 crystals, our DFT code's and VASP's mean charges of an element differed by 0.01 e in the median, and by about 0.3 e at most, in perchlorates, where our DFT code's match a calculation with all the electrons."}, "notes": ["Sites are numbered by element in the order of the structure's list, and are given only where an element's atoms differ by 0.05 e or more.", "A Bader charge is not an oxidation state: in a salt it's usually smaller, and in an alloy it also counts how the atoms share the space.", "Our own script averages the atoms' charges, and gives any maximum of the density on a bond between two like atoms of a non-metal or metalloid to those atoms."], "caution": "The crystal's structure or ground state is in some doubt; see the notes after the results.", "structure": {"cell": {"a": 12.378, "b": 3.951, "c": 7.046, "beta": 122.09}, "sites": [["Ce", "2a", 0, 0, 0], ["Ce", "4i", 0.1917, 0, 0.7474], ["As", "4i", 0.4361, 0, 0.6545], ["N", "4i", 0.204, 0, 0.0863]], "relaxed_in": "r²SCAN", "starting_structure": "a calculated one from the Alexandria database"}, "values": {"mean_charges_e": {"Ce": 1.85, "As": -1.3, "N": -1.48}, "charges_of_unlike_sites_e": {"Ce1": 1.75, "Ce2": 1.9}, "mean_basin_volumes_Å3": {"Ce": 18.8, "As": 30.9, "N": 13.8}}, "ground_state": {"method": "r²SCAN", "program": "our DFT code", "energy_above_hull_meV_per_atom": 19, "magnetic_order": "none"}, "notes_on_the_results": {"notes": ["The remaining notes are on the crystal's structure and ground state.", "In r²SCAN, a gap as narrow as this crystal's is often half the real one, or less."]}, "run_times": {"this_property": ["Our DFT code, r²SCAN single point with Bader charges (7 atoms, 288 k-points): 52 s on 4 vCPUs (Intel Xeon)."]}}